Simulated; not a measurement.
{"material": "amorphous Zr₁O₁.₄₅N₀.₃₆ on Ge", "family": "amorphous insulators on silicon, germanium and other cubic channels", "design": {"channel": "Ge", "host": "Zr", "guest": null, "share": 0.3, "nitrogen": 0.2}, "what": "one periodic stack of amorphous Zr₁O₁.₄₅N₀.₃₆ and Ge(001), with two interfaces", "formula": "Zr45Ge88N20O76", "method": "A stack is periodic, with two abrupt interfaces on Ge(001), and has no native oxide, interlayer, hydrogen or fixed charge. The insulator has just enough extra anions to take the electrons of the faces' cut bonds. The insulator was melted and quenched between the faces by the learned potential PET-MAD, with every mass set to 25 u, under restraints that keep the channel whole, its back bonds free of anions, the anions apart and the film unpolarised. Then r²SCAN relaxed it for up to about eight steps at one k-point, with the channel's inner planes held, and lined up the two sides by the potentials at their atoms. The insulator's edges are medians over 6 cells of the glass alone, which PET-MAD quenched and r²SCAN relaxed. They are from PBE0 with 1/ε∞ of exact exchange, in one snapshot of PET-MAD's zero-point and 300 K vibrations. The channel's edges are HSE06's at r²SCAN's lattice, with the valence edge raised as spin–orbit coupling raises r²SCAN's. The code is our DFT code, but for the channel's lattice and spin–orbit shift and the glass's ε∞, which are VASP's.", "check_against_measurements": {"summary": "This method failed its check, against internal photoemission from one group on 12 channels and photoemission from seven groups on silicon. Between channels, a change in the insulator's conduction edge over the channel's valence edge was 0.68 eV off (root mean square), where 0.5 was allowed and predicting no change gives 0.70. A change of insulator was 0.69 eV off for electrons, against 0.64, and 0.87 for holes, against 0.92. Without silica, both were about twice as far off as predicting no change. Against internal photoemission, the conduction edges of insulators other than silica lay 0.5 eV too low on silicon, on average, and 0.5 eV too high on germanium. Barriers for holes were 0.7 eV too high on average, and Al₂O₃'s and HfO₂'s on silicon 0.9 to 2.3 eV too high. Nine of the alloy channels weren't compared, SiGe among them. The channel's gap, which the barrier for electrons subtracts, is unchecked, as are the density, the permittivity and the bonds.", "properties": {}}, "caveats": ["The potential feels no long-range field, and it sets where the ions near the interface end up, and so the interface's dipole. Melting eight pairs again in r²SCAN moved their mean barriers by up to 0.7 eV, and the standard errors leave that out.", "A stack has a gap if r²SCAN gives it over 0.3 eV at its one k-point. The others are averaged in, and the mean is unsound if they are the majority.", "By our own rule, a cell is partly crystallised if its cations' strongest Bragg peak is over half a perfect crystal's. Glassy ones have 0.15 to 0.4 of it, and some lie between.", "The hybrid's gaps of these glasses can miss those of real films by about 2 eV either way. Silica's is 9.9 eV against a measured 8.9 (Afanas'ev and Stesmans, 2000)."], "this_stack": {"electron_barrier_ev": 2.201, "hole_barrier_ev": 1.319, "r2scan_gap_at_one_k_point_ev": 0.155}, "mean_of_all_stacks": {"electron_barrier_ev": 1.757, "hole_barrier_ev": 1.764, "percent_with_a_gap": 70.0}, "partly_crystallised": false, "strongest_bragg_peak_of_the_cations": 0.214, "mean_atom_of_the_channel_faces": {"bonds_to_insulator_anions": 1.75, "bonds_to_insulator_cations": 0.0, "bonds_along_the_face": 0.125, "share_with_under_four_bonds": 0.125}, "largest_force_left_ev_angstrom": 0.132, "quench_ps": 14.4, "structure_from_learned_potential": {"lattice_angstrom": [[11.361, 0.0, 0.0], [0.0, 11.361, 0.0], [0.0, 0.0, 31.628]], "sites_fractional": [["Ge", 0.9748, 0.9932, 0.4534], ["Ge", 0.299, 0.2859, 0.4568], ["Ge", 0.0199, 0.506, 0.4417], ["Ge", 0.2947, 0.802, 0.4538], ["Ge", 0.5086, 0.9991, 0.4391], ["Ge", 0.7222, 0.2191, 0.4672], ["Ge", 0.4859, 0.496, 0.4514], ["Ge", 0.7626, 0.7976, 0.4527], ["Ge", 0.1448, 0.3679, 0.4041], ["Ge", 0.3782, 0.1386, 0.4044], ["Ge", 0.1267, 0.8841, 0.41], ["Ge", 0.3744, 0.6375, 0.4056], ["Ge", 0.6322, 0.3696, 0.4111], ["Ge", 0.8676, 0.1412, 0.4087], ["Ge", 0.6365, 0.8788, 0.3958], ["Ge", 0.868, 0.6339, 0.4105], ["Ge", 0.003, 0.2511, 0.3613], ["Ge", 0.2497, 0.0051, 0.3617], ["Ge", 0.0046, 0.7521, 0.363], ["Ge", 0.2556, 0.5076, 0.3595], ["Ge", 0.5062, 0.2583, 0.36], ["Ge", 0.7619, 0.0111, 0.3578], ["Ge", 0.5024, 0.749, 0.3583], ["Ge", 0.7496, 0.4999, 0.3631], ["Ge", 0.125, 0.125, 0.3143], ["Ge", 0.375, 0.375, 0.3143], ["Ge", 0.125, 0.625, 0.3143], ["Ge", 0.375, 0.875, 0.3143], ["Ge", 0.625, 0.125, 0.3143], ["Ge", 0.875, 0.375, 0.3143], ["Ge", 0.625, 0.625, 0.3143], ["Ge", 0.875, 0.875, 0.3143], ["Ge", 0.0, 0.0, 0.2694], ["Ge", 0.25, 0.25, 0.2694], ["Ge", 0.0, 0.5, 0.2694], ["Ge", 0.25, 0.75, 0.2694], ["Ge", 0.5, 0.0, 0.2694], ["Ge", 0.75, 0.25, 0.2694], ["Ge", 0.5, 0.5, 0.2694], ["Ge", 0.75, 0.75, 0.2694], ["Ge", 0.125, 0.375, 0.2245], ["Ge", 0.375, 0.125, 0.2245], ["Ge", 0.125, 0.875, 0.2245], ["Ge", 0.375, 0.625, 0.2245], ["Ge", 0.625, 0.375, 0.2245], ["Ge", 0.875, 0.125, 0.2245], ["Ge", 0.625, 0.875, 0.2245], ["Ge", 0.875, 0.625, 0.2245], ["Ge", 0.0, 0.25, 0.1796], ["Ge", 0.25, 0.0, 0.1796], ["Ge", 0.0, 0.75, 0.1796], ["Ge", 0.25, 0.5, 0.1796], ["Ge", 0.5, 0.25, 0.1796], ["Ge", 0.75, 0.0, 0.1796], ["Ge", 0.5, 0.75, 0.1796], ["Ge", 0.75, 0.5, 0.1796], ["Ge", 0.125, 0.125, 0.1347], ["Ge", 0.375, 0.375, 0.1347], ["Ge", 0.125, 0.625, 0.1347], ["Ge", 0.375, 0.875, 0.1347], ["Ge", 0.625, 0.125, 0.1347], ["Ge", 0.875, 0.375, 0.1347], ["Ge", 0.625, 0.625, 0.1347], ["Ge", 0.875, 0.875, 0.1347], ["Ge", 0.9998, 0.006, 0.0907], ["Ge", 0.2432, 0.2531, 0.0901], ["Ge", 0.0067, 0.4992, 0.0888], ["Ge", 0.2546, 0.7411, 0.0892], ["Ge", 0.5031, 0.0047, 0.0905], ["Ge", 0.7493, 0.2469, 0.0874], ["Ge", 0.5022, 0.5, 0.0851], ["Ge", 0.7529, 0.7501, 0.0872], ["Ge", 0.1299, 0.3786, 0.041], ["Ge", 0.3736, 0.1309, 0.049], ["Ge", 0.1244, 0.8735, 0.0509], ["Ge", 0.3702, 0.6196, 0.0376], ["Ge", 0.6296, 0.3694, 0.0385], ["Ge", 0.8875, 0.1332, 0.042], ["Ge", 0.6382, 0.8956, 0.0443], ["Ge", 0.8844, 0.6216, 0.0428], ["Ge", 0.9715, 0.2928, 0.9954], ["Ge", 0.2783, 0.9708, 0.0097], ["Ge", 0.997, 0.7728, 0.0006], ["Ge", 0.2626, 0.4718, 0.9862], ["Ge", 0.4662, 0.2656, 0.9978], ["Ge", 0.7904, 0.9948, 0.9924], ["Ge", 0.4995, 0.7751, 0.0055], ["Ge", 0.8065, 0.454, 0.9997], ["O", 0.9166, 0.7044, 0.9013], ["Zr", 0.3614, 0.0621, 0.8175], ["O", 0.8477, 0.1411, 0.7353], ["O", 0.3838, 0.1466, 0.6467], ["O", 0.5731, 0.6482, 0.7282], ["O", 0.2579, 0.2926, 0.7189], ["Zr", 0.9663, 0.0922, 0.6925], ["Zr", 0.7951, 0.1167, 0.6075], ["O", 0.057, 0.4988, 0.738], ["O", 0.4468, 0.1417, 0.87], ["O", 0.8994, 0.4642, 0.6391], ["O", 0.704, 0.2374, 0.652], ["O", 0.6344, 0.4431, 0.5717], ["O", 0.5245, 0.575, 0.4991], ["O", 0.7726, 0.3898, 0.7445], ["O", 0.785, 0.5166, 0.9472], ["Zr", 0.0141, 0.3232, 0.6247], ["O", 0.2299, 0.0153, 0.9587], ["Zr", 0.0914, 0.7657, 0.6541], ["Zr", 0.9039, 0.1572, 0.8995], ["N", 0.3887, 0.3829, 0.9702], ["Zr", 0.2867, 0.8037, 0.8319], ["O", 0.0618, 0.2011, 0.8612], ["O", 0.3594, 0.955, 0.6013], ["Zr", 0.8716, 0.8398, 0.8547], ["N", 0.3591, 0.0288, 0.7458], ["N", 0.0002, 0.256, 0.9411], ["O", 0.2578, 0.2233, 0.9178], ["N", 0.9881, 0.3074, 0.6951], ["O", 0.5431, 0.9098, 0.5559], ["N", 0.2038, 0.382, 0.6336], ["O", 0.9515, 0.6931, 0.6854], ["N", 0.3373, 0.7182, 0.7695], ["O", 0.0332, 0.4907, 0.8682], ["N", 0.2614, 0.9859, 0.8704], ["Zr", 0.6896, 0.9029, 0.6825], ["O", 0.5704, 0.0078, 0.6381], ["Zr", 0.205, 0.0249, 0.6257], ["Zr", 0.4788, 0.0938, 0.5906], ["O", 0.642, 0.0577, 0.7234], ["N", 0.41, 0.3803, 0.4804], ["Zr", 0.821, 0.3037, 0.8086], ["O", 0.1894, 0.6266, 0.8339], ["Zr", 0.7346, 0.3956, 0.6187], ["O", 0.9734, 0.1444, 0.6302], ["Zr", 0.1667, 0.6373, 0.5346], ["O", 0.846, 0.2818, 0.5893], ["O", 0.6439, 0.7721, 0.6423], ["O", 0.8745, 0.1285, 0.8236], ["Zr", 0.4898, 0.7992, 0.76], ["O", 0.7689, 0.8685, 0.738], ["O", 0.1823, 0.6264, 0.6758], ["N", 0.4256, 0.8904, 0.4685], ["O", 0.606, 0.7232, 0.9699], ["O", 0.1525, 0.0917, 0.6824], ["Zr", 0.1947, 0.9735, 0.7312], ["O", 0.0906, 0.5411, 0.4872], ["O", 0.25, 0.4628, 0.7804], ["Zr", 0.0511, 0.0552, 0.8226], ["Zr", 0.6668, 0.566, 0.7757], ["O", 0.4945, 0.9045, 0.905], ["Zr", 0.7658, 0.0275, 0.7804], ["O", 0.8093, 0.3001, 0.8758], ["O", 0.8025, 0.0742, 0.9448], ["N", 0.4552, 0.8988, 0.8157], ["Zr", 0.4716, 0.0721, 0.7004], ["N", 0.5051, 0.2571, 0.7145], ["O", 0.4451, 0.4523, 0.6243], ["Zr", 0.7557, 0.7103, 0.9358], ["Zr", 0.2402, 0.5963, 0.7352], ["O", 0.0528, 0.0207, 0.501], ["Zr", 0.9907, 0.9131, 0.5464], ["Zr", 0.0401, 0.5576, 0.8068], ["Zr", 0.3911, 0.035, 0.9179], ["O", 0.3425, 0.2312, 0.7998], ["O", 0.0947, 0.7036, 0.7598], ["N", 0.1572, 0.4961, 0.9444], ["Zr", 0.6938, 0.9716, 0.5268], ["O", 0.6125, 0.7111, 0.8031], ["O", 0.2132, 0.2426, 0.4991], ["Zr", 0.2774, 0.5523, 0.6238], ["O", 0.499, 0.4724, 0.7932], ["Zr", 0.466, 0.4384, 0.5519], ["Zr", 0.4883, 0.8192, 0.6186], ["Zr", 0.0904, 0.6325, 0.9073], ["Zr", 0.4129, 0.3056, 0.9033], ["Zr", 0.1307, 0.9199, 0.9151], ["O", 0.9309, 0.926, 0.7951], ["N", 0.2897, 0.4982, 0.5583], ["O", 0.6799, 0.4796, 0.6721], ["O", 0.0821, 0.1256, 0.7603], ["Zr", 0.3507, 0.3239, 0.664], ["N", 0.0923, 0.7694, 0.9567], ["O", 0.6221, 0.0768, 0.4728], ["O", 0.2212, 0.8737, 0.6759], ["O", 0.476, 0.6926, 0.5739], ["O", 0.7138, 0.9138, 0.8262], ["N", 0.8528, 0.9095, 0.4783], ["Zr", 0.9341, 0.7736, 0.748], ["O", 0.0775, 0.9088, 0.6058], ["O", 0.8263, 0.6131, 0.7477], ["Zr", 0.4005, 0.3475, 0.759], ["O", 0.1903, 0.1568, 0.5875], ["O", 0.4191, 0.2644, 0.5676], ["Zr", 0.2172, 0.3142, 0.5578], ["N", 0.2956, 0.727, 0.5044], ["O", 0.1827, 0.7752, 0.8853], ["O", 0.6658, 0.6369, 0.8866], ["N", 0.3034, 0.4189, 0.8731], ["O", 0.3987, 0.8882, 0.9857], ["O", 0.1595, 0.677, 0.5994], ["O", 0.4055, 0.6852, 0.6497], ["O", 0.6845, 0.2008, 0.7864], ["O", 0.6423, 0.1207, 0.5649], ["Zr", 0.6866, 0.2445, 0.7185], ["O", 0.9855, 0.3668, 0.7958], ["O", 0.4159, 0.6932, 0.8581], ["Zr", 0.7162, 0.4612, 0.888], ["O", 0.5692, 0.3916, 0.8954], ["O", 0.5111, 0.8804, 0.7015], ["Zr", 0.0955, 0.31, 0.7445], ["O", 0.8575, 0.8495, 0.9818], ["N", 0.9819, 0.9722, 0.881], ["O", 0.186, 0.9412, 0.7968], ["O", 0.9282, 0.6985, 0.8158], ["O", 0.0271, 0.7523, 0.5319], ["O", 0.0582, 0.3718, 0.5654], ["Zr", 0.139, 0.3385, 0.8986], ["Zr", 0.5748, 0.8095, 0.8607], ["N", 0.8298, 0.9753, 0.5663], ["N", 0.3801, 0.4861, 0.7041], ["O", 0.7469, 0.4687, 0.8242], ["Zr", 0.3551, 0.5379, 0.8318], ["O", 0.7335, 0.8475, 0.8987], ["O", 0.8191, 0.0104, 0.6609], ["Zr", 0.485, 0.7527, 0.5165], ["Zr", 0.5194, 0.5658, 0.6752], ["Zr", 0.9003, 0.4917, 0.7042], ["O", 0.6606, 0.7961, 0.4967], ["O", 0.4849, 0.1693, 0.9535], ["O", 0.011, 0.9148, 0.7109]]}, "structure_after_r2scan": {"lattice_angstrom": [[11.361, 0.0, 0.0], [0.0, 11.361, 0.0], [0.0, 0.0, 31.628]], "sites_fractional": [["Ge", 0.9671, 0.9849, 0.4555], ["Ge", 0.2877, 0.2787, 0.4563], ["Ge", 0.0183, 0.506, 0.4404], ["Ge", 0.289, 0.7975, 0.4563], ["Ge", 0.5014, 0.9918, 0.4395], ["Ge", 0.7106, 0.2101, 0.4691], ["Ge", 0.4781, 0.4854, 0.4527], ["Ge", 0.7535, 0.7924, 0.4522], ["Ge", 0.1413, 0.366, 0.4031], ["Ge", 0.3733, 0.1334, 0.4053], ["Ge", 0.1226, 0.8805, 0.4093], ["Ge", 0.3724, 0.6321, 0.4054], ["Ge", 0.6295, 0.3633, 0.4097], ["Ge", 0.8633, 0.1384, 0.4092], ["Ge", 0.6317, 0.8758, 0.3958], ["Ge", 0.8625, 0.6313, 0.4098], ["Ge", 0.9994, 0.2475, 0.3611], ["Ge", 0.2478, 0.0022, 0.3616], ["Ge", 0.0013, 0.7499, 0.3627], ["Ge", 0.2531, 0.5054, 0.3591], ["Ge", 0.5017, 0.2533, 0.3604], ["Ge", 0.7592, 0.0085, 0.3584], ["Ge", 0.499, 0.7462, 0.3582], ["Ge", 0.7458, 0.4963, 0.3625], ["Ge", 0.125, 0.125, 0.3143], ["Ge", 0.375, 0.375, 0.3143], ["Ge", 0.125, 0.625, 0.3143], ["Ge", 0.375, 0.875, 0.3143], ["Ge", 0.625, 0.125, 0.3143], ["Ge", 0.875, 0.375, 0.3143], ["Ge", 0.625, 0.625, 0.3143], ["Ge", 0.875, 0.875, 0.3143], ["Ge", 0.0, 0.0, 0.2694], ["Ge", 0.25, 0.25, 0.2694], ["Ge", 0.0, 0.5, 0.2694], ["Ge", 0.25, 0.75, 0.2694], ["Ge", 0.5, 0.0, 0.2694], ["Ge", 0.75, 0.25, 0.2694], ["Ge", 0.5, 0.5, 0.2694], ["Ge", 0.75, 0.75, 0.2694], ["Ge", 0.125, 0.375, 0.2245], ["Ge", 0.375, 0.125, 0.2245], ["Ge", 0.125, 0.875, 0.2245], ["Ge", 0.375, 0.625, 0.2245], ["Ge", 0.625, 0.375, 0.2245], ["Ge", 0.875, 0.125, 0.2245], ["Ge", 0.625, 0.875, 0.2245], ["Ge", 0.875, 0.625, 0.2245], ["Ge", 0.0, 0.25, 0.1796], ["Ge", 0.25, 0.0, 0.1796], ["Ge", 0.0, 0.75, 0.1796], ["Ge", 0.25, 0.5, 0.1796], ["Ge", 0.5, 0.25, 0.1796], ["Ge", 0.75, 0.0, 0.1796], ["Ge", 0.5, 0.75, 0.1796], ["Ge", 0.75, 0.5, 0.1796], ["Ge", 0.125, 0.125, 0.1347], ["Ge", 0.375, 0.375, 0.1347], ["Ge", 0.125, 0.625, 0.1347], ["Ge", 0.375, 0.875, 0.1347], ["Ge", 0.625, 0.125, 0.1347], ["Ge", 0.875, 0.375, 0.1347], ["Ge", 0.625, 0.625, 0.1347], ["Ge", 0.875, 0.875, 0.1347], ["Ge", 0.0008, 0.0038, 0.0908], ["Ge", 0.2434, 0.2532, 0.09], ["Ge", 0.004, 0.5004, 0.0887], ["Ge", 0.2524, 0.7396, 0.0896], ["Ge", 0.5022, 0.0035, 0.091], ["Ge", 0.748, 0.2445, 0.088], ["Ge", 0.4999, 0.4966, 0.0856], ["Ge", 0.7527, 0.7491, 0.0875], ["Ge", 0.1186, 0.3712, 0.0409], ["Ge", 0.3674, 0.123, 0.0493], ["Ge", 0.1177, 0.8655, 0.0503], ["Ge", 0.3633, 0.6118, 0.0388], ["Ge", 0.622, 0.3625, 0.0394], ["Ge", 0.8822, 0.1251, 0.0427], ["Ge", 0.6325, 0.889, 0.0453], ["Ge", 0.8788, 0.6189, 0.0415], ["Ge", 0.9567, 0.2856, 0.9955], ["Ge", 0.2697, 0.9642, 0.01], ["Ge", 0.9956, 0.7644, 0.9979], ["Ge", 0.2552, 0.4621, 0.9851], ["Ge", 0.4605, 0.2519, 0.9977], ["Ge", 0.7839, 0.9825, 0.9939], ["Ge", 0.4919, 0.7675, 0.0084], ["Ge", 0.7952, 0.4478, 0.0013], ["O", 0.8993, 0.6772, 0.9049], ["Zr", 0.343, 0.0304, 0.8195], ["O", 0.8241, 0.117, 0.7358], ["O", 0.3613, 0.1221, 0.647], ["O", 0.5427, 0.6303, 0.7279], ["O", 0.2319, 0.2692, 0.7207], ["Zr", 0.9481, 0.0748, 0.6935], ["Zr", 0.7734, 0.0991, 0.6097], ["O", 0.0318, 0.4808, 0.738], ["O", 0.4228, 0.1151, 0.8728], ["O", 0.8762, 0.4495, 0.6395], ["O", 0.6826, 0.2212, 0.6538], ["O", 0.61, 0.4299, 0.5736], ["O", 0.5163, 0.5646, 0.4992], ["O", 0.7431, 0.3689, 0.7462], ["O", 0.7616, 0.4988, 0.9486], ["Zr", 0.9875, 0.3061, 0.6255], ["O", 0.2207, 0.9999, 0.9588], ["Zr", 0.0697, 0.7475, 0.656], ["Zr", 0.8811, 0.144, 0.9007], ["N", 0.3773, 0.3668, 0.9711], ["Zr", 0.2547, 0.7774, 0.8335], ["O", 0.0446, 0.1888, 0.8611], ["O", 0.3486, 0.9277, 0.6047], ["Zr", 0.8711, 0.8207, 0.8573], ["N", 0.3461, 0.9836, 0.7456], ["N", 0.9782, 0.2472, 0.9415], ["O", 0.2349, 0.2176, 0.9243], ["N", 0.9602, 0.288, 0.6959], ["O", 0.5298, 0.8951, 0.5569], ["N", 0.179, 0.3556, 0.6328], ["O", 0.9308, 0.6725, 0.6884], ["N", 0.3112, 0.6986, 0.7715], ["O", 0.0106, 0.4733, 0.8697], ["N", 0.2642, 0.9375, 0.8766], ["Zr", 0.6748, 0.883, 0.683], ["O", 0.5616, 0.9991, 0.6386], ["Zr", 0.1947, 0.0011, 0.6274], ["Zr", 0.4641, 0.0701, 0.5908], ["O", 0.619, 0.0322, 0.7252], ["N", 0.3996, 0.371, 0.4802], ["Zr", 0.7907, 0.2885, 0.8092], ["O", 0.1708, 0.6031, 0.841], ["Zr", 0.7108, 0.3793, 0.62], ["O", 0.9548, 0.1272, 0.6309], ["Zr", 0.1562, 0.6267, 0.5357], ["O", 0.8204, 0.2646, 0.5911], ["O", 0.6374, 0.7593, 0.6401], ["O", 0.8502, 0.1145, 0.8243], ["Zr", 0.4589, 0.7863, 0.7587], ["O", 0.751, 0.8479, 0.7393], ["O", 0.1579, 0.6047, 0.6764], ["N", 0.4185, 0.885, 0.4696], ["O", 0.5966, 0.7078, 0.9742], ["O", 0.1362, 0.0682, 0.6834], ["Zr", 0.1736, 0.9528, 0.7328], ["O", 0.0765, 0.5294, 0.4889], ["O", 0.2211, 0.4461, 0.7826], ["Zr", 0.0223, 0.0488, 0.8208], ["Zr", 0.6391, 0.5456, 0.7745], ["O", 0.4994, 0.8764, 0.9082], ["Zr", 0.7429, 0.0066, 0.7813], ["O", 0.7818, 0.2842, 0.8764], ["O", 0.782, 0.0644, 0.9468], ["N", 0.4436, 0.8779, 0.8164], ["Zr", 0.4522, 0.0463, 0.7001], ["N", 0.4807, 0.2319, 0.7159], ["O", 0.4187, 0.4249, 0.6262], ["Zr", 0.7397, 0.6934, 0.9369], ["Zr", 0.2178, 0.5746, 0.7356], ["O", 0.042, 0.0141, 0.503], ["Zr", 0.9818, 0.9049, 0.5486], ["Zr", 0.0191, 0.5359, 0.8073], ["Zr", 0.3905, 0.9984, 0.9214], ["O", 0.3246, 0.1992, 0.7998], ["O", 0.075, 0.6814, 0.7644], ["N", 0.151, 0.4844, 0.9429], ["Zr", 0.6814, 0.9577, 0.5278], ["O", 0.5831, 0.6866, 0.8032], ["O", 0.2002, 0.2324, 0.4975], ["Zr", 0.2527, 0.5284, 0.6248], ["O", 0.4722, 0.4495, 0.7928], ["Zr", 0.4441, 0.4153, 0.5534], ["Zr", 0.4746, 0.796, 0.6214], ["Zr", 0.0713, 0.62, 0.9035], ["Zr", 0.3915, 0.277, 0.9033], ["Zr", 0.1145, 0.9097, 0.9136], ["O", 0.9168, 0.9066, 0.7973], ["N", 0.2683, 0.4778, 0.5593], ["O", 0.6591, 0.4622, 0.6741], ["O", 0.0553, 0.109, 0.7587], ["Zr", 0.3232, 0.2983, 0.6651], ["N", 0.0903, 0.7567, 0.9533], ["O", 0.6142, 0.0699, 0.473], ["O", 0.2021, 0.8493, 0.6779], ["O", 0.4626, 0.6755, 0.5743], ["O", 0.7041, 0.8881, 0.8269], ["N", 0.8422, 0.9041, 0.4778], ["Zr", 0.9116, 0.7521, 0.7499], ["O", 0.0612, 0.8892, 0.6082], ["O", 0.8003, 0.5935, 0.7484], ["Zr", 0.3758, 0.3208, 0.76], ["O", 0.1841, 0.1196, 0.5837], ["O", 0.4038, 0.2433, 0.5669], ["Zr", 0.1956, 0.2859, 0.5588], ["N", 0.2874, 0.7174, 0.5056], ["O", 0.0928, 0.7796, 0.8696], ["O", 0.6433, 0.622, 0.8889], ["N", 0.2831, 0.3901, 0.871], ["O", 0.3932, 0.8816, 0.9869], ["O", 0.139, 0.6569, 0.6001], ["O", 0.3866, 0.6594, 0.6494], ["O", 0.6602, 0.1779, 0.7874], ["O", 0.6273, 0.1038, 0.5649], ["Zr", 0.6636, 0.2218, 0.7197], ["O", 0.9565, 0.3512, 0.7964], ["O", 0.3832, 0.6753, 0.8609], ["Zr", 0.6895, 0.4439, 0.8893], ["O", 0.5401, 0.3781, 0.8969], ["O", 0.4916, 0.8559, 0.6957], ["Zr", 0.0688, 0.2953, 0.7449], ["O", 0.8539, 0.8405, 0.9814], ["N", 0.9627, 0.9719, 0.8834], ["O", 0.1725, 0.9423, 0.8012], ["O", 0.9042, 0.6728, 0.8168], ["O", 0.0218, 0.7478, 0.5307], ["O", 0.035, 0.3324, 0.5647], ["Zr", 0.1194, 0.3235, 0.8986], ["Zr", 0.5676, 0.7898, 0.8588], ["N", 0.8166, 0.9606, 0.5672], ["N", 0.3521, 0.4615, 0.7052], ["O", 0.7139, 0.4513, 0.8253], ["Zr", 0.3372, 0.5177, 0.8328], ["O", 0.7294, 0.828, 0.8988], ["O", 0.8034, 0.9912, 0.6621], ["Zr", 0.4768, 0.7383, 0.5181], ["Zr", 0.4934, 0.5389, 0.6765], ["Zr", 0.8736, 0.4752, 0.7045], ["O", 0.6506, 0.7853, 0.4958], ["O", 0.473, 0.1521, 0.9543], ["O", 0.9943, 0.8917, 0.7127]]}, "definitions": "The barrier for holes is the channel's valence edge less the insulator's, and that for electrons is the insulator's conduction edge less the channel's. By our own rule, the glass's valence edge passes over one filled level for every 20 anions, which in oxides usually puts it 0.2 to 0.7 eV under the highest, and with nitrogen can put it further. Its conduction edge passes over up to as many empty levels that are spread over fewer than ten atoms.", "run_times": ["r²SCAN and HSE06 on the channel's crystal in our DFT code (8 atoms): 44 s on 16 vCPUs (Intel Xeon).", "melt, quench and vibrations of the glass with PET-MAD, 6 runs (101 atoms): 2,112 to 2,162 s each on 4 vCPUs (AMD EPYC).", "r²SCAN relaxation of the glass in our DFT code, 6 runs (101 atoms): 88 to 740 s each on 16 vCPUs (AMD EPYC).", "levels of the glass in our DFT code, once with HSE06 and twice with dielectric-dependent PBE0, 6 runs (101 atoms): 194 to 850 s each on 16 vCPUs (AMD EPYC, Intel Xeon).", "melt and quench of the insulator on the channel with PET-MAD, 10 runs (229 atoms): 577 to 1,479 s each on 16 vCPUs (AMD EPYC, Intel Xeon).", "r²SCAN relaxation of the stack in our DFT code, 10 runs (229 atoms): 229 to 652 s each on 16 vCPUs (AMD EPYC, Intel Xeon)."]}